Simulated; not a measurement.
{"formula": "Sr4MnPdO8", "space_group": "Cmmm", "property": "magnetic ordering temperature, exchange couplings and magnons", "method": {"name": "r²SCAN linear response, with a classical Monte Carlo", "program": "The DFT code and UppASD 6.0.2"}, "notes": ["These values belong to the calculated collinear order, which may well not be the real one, and another order would have others.", "The spins are turned slightly, with all the electrons free to relax, and the energy is mapped on E = −Σ J e·e over pairs of unit vectors, so a positive J favours parallel spins.", "The response leaves out the U with which the crystal was relaxed.", "The Curie–Weiss temperature is much rougher than an ordering temperature, and can have the wrong sign where couplings compete.", "A coupling's neighbours are the number of such pairs that an atom of its first site has, on average.", "The remaining notes are on the crystal's structure and ground state.", "r²SCAN+U can choose the wrong magnetic order, or give one to a crystal that really has none."], "caution": "Some of these results are doubtful; see the notes after them.", "structure": {"cell": {"a": 5.466, "b": 12.489, "c": 5.468}, "sites": [["Sr", "4i", 0, 0.3557, 0], ["Sr", "4j", 0, 0.1428, 0.5], ["Mn", "2a", 0, 0, 0], ["Pd", "2c", 0.5, 0, 0.5], ["O", "4i", 0, 0.1554, 0], ["O", "4j", 0, 0.3379, 0.5], ["O", "8o", 0.2445, 0, 0.2439]], "relaxed_in": "r²SCAN+U (U = 1.7 eV on Mn)", "starting_structure": "a calculated one, made by putting other elements into a structure from the Materials Project or the Crystallography Open Database and relaxing it with the learned potential PET-OMat"}, "values": {"curie_temperature_K": 36, "mean_field_temperature_K": 44, "curie_weiss_temperature_K": 44, "model_keeps_the_order": true, "magnon_bandwidth_meV": 9.2, "mean_spins_with_what_they_induce_μB": {"Mn": 3.11}, "chief_couplings": [{"pair": "Mn–Mn", "distance_Å": 5.47, "neighbours": 4, "J_meV": 1.11}, {"pair": "Mn–Mn", "distance_Å": 6.82, "neighbours": 4, "J_meV": 0.15}, {"pair": "Mn–Mn", "distance_Å": 7.73, "neighbours": 4, "J_meV": 0.54}, {"pair": "Mn–Mn", "distance_Å": 10.93, "neighbours": 4, "J_meV": 0.25}, {"pair": "Mn–Mn", "distance_Å": 12.23, "neighbours": 8, "J_meV": 0.27}, {"pair": "Mn–Mn", "distance_Å": 15.46, "neighbours": 4, "J_meV": 0.17}]}, "ground_state": {"method": "r²SCAN+U", "program": "dft", "energy_above_hull_meV_per_atom": 22, "magnetic_order": "ferromagnetic", "kind_of_order_is_decided_in_this_method": false}, "notes_on_the_results": {"notes": ["An oxide or a halide without a gap is often a false metal, whose couplings can be far from the real crystal's.", "In this calculation it is a metal.", "All of one atom's couplings add up to: Mn +11.4 meV. The model fades them out between 12 and 24 Å, and each sum is of the faded ones, though the chief couplings are given whole.", "In the model this order is stable against every small turn, so no spiral, canting or other order lies lower.", "The magnons are from linear spin-wave theory without anisotropy, and the stiffness D of ħω = Dq² is 60 meV Å², the geometric mean of three principal values that run from 9.0 to 160. That is an exchange stiffness A of 0.40 pJ/m. But the long waves depend too much on distant couplings for that to be given as a value. The higher magnons would be broadened by the electrons' spin flips.", "The response is on a k-mesh of 576 points, with a smearing of 0.1 eV.", "A metal's distant couplings converge slowly. In our test on 142 metals of up to 16 atoms, by the force theorem, a k-mesh 1.5 times as fine, with the couplings faded out by 36 Å, changed the mean-field temperature by a median 1%. It changed those stiffnesses and magnon speeds that we would give as values by a median 3%, and one in ten by over 14%, and it reversed the order's stability against small turns in 9 of the metals.", "The remaining notes are on the crystal's structure and ground state.", "The magnetic order is undecided, since the lowest states are too close to rank with confidence.", "The crystal comes out as a metal with its U, which suits insulators: a U favours moments, and an order of charges or orbitals that would open a gap can be missed."]}, "run_times": {"this_property": ["r²SCAN single point (14 atoms, 96 k-points, spin-polarised, light settings): 32 s on 4 vCPUs (AMD EPYC).", "r²SCAN single point with exchange couplings (14 atoms, 576 k-points, spin-polarised): 10 min on 8 vCPUs (Intel Xeon).", "UppASD, classical Heisenberg Monte Carlo temperature scan with the model's ground state and spin waves (1 spin and 157 couplings per cell, supercells of some thousands of spins): 2.2 min on 2 vCPUs (Intel Xeon).", "Together these used 87 vCPU-minutes."]}}